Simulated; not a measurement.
{"formula": "BaNpO3", "space_group": "Pm-3m", "property": "altermagnetism and spin splitting", "method": {"name": "r²SCAN+U (U = 1 eV on Np)", "program": "dft", "known_error": "Its classing of a given order agreed with a second analysis for all 137 antiferromagnets in our tests, so it is as sure as the calculated order and structure."}, "notes": ["In the calculated order, spins are opposed in all of the Np–Np pairs at 4.44 Å and in none at 6.28 Å. The real crystal's pattern can be another.", "The values leave out spin–orbit coupling.", "The remaining notes are on the crystal's structure and ground state.", "A real form can lie above another if it is made at high pressure or temperature. DFT can also misrank two forms, as r²SCAN puts rutile above anatase, and hcp Co above bcc.", "The moments on neptunium are the spins alone, without the orbital moment, which opposes the spin and is usually as large or larger. The real moments on neptunium, and their order, may be quite different, or they may vanish.", "With spin–orbit coupling a gap in r²SCAN+U is usually too narrow, so it needn't be nearer the real one than the gap without.", "r²SCAN+U can choose the wrong magnetic order, or give one to a crystal that really has none."], "caution": "The crystal's structure or ground state is in some doubt; see the notes after the results.", "structure": {"cell": {"a": 4.443}, "sites": [["Ba", "1a", 0, 0, 0], ["Np", "1b", 0.5, 0.5, 0.5], ["O", "3c", 0, 0.5, 0.5]], "relaxed_in": "r²SCAN+U (U = 1 eV on Np)", "starting_structure": "a calculated one from the Materials Project"}, "values": {"is_altermagnet": false, "largest_spin_moment_within_a_sphere_μB": 2.59}, "ground_state": {"method": "r²SCAN+U", "program": "dft", "energy_above_hull_meV_per_atom": 45, "magnetic_order": "antiferromagnetic"}, "notes_on_the_results": {"notes": ["It isn't an altermagnet, since a translation takes one spin's atoms to the other's, which makes the two spins' bands the same at every k-point. None of the orders that were searched is one.", "The remaining notes are on the crystal's structure and ground state.", "The crystal lies 45 meV per atom above another structure of this formula, one built by analogy with a form of BaPuO₃, in space group Pnma."]}}